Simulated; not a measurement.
{"series": "Al(CH3CH(CH3)O)*, on the clean faces of conductors", "what_changes": "the face", "about": "These values are gathered from the members' own records, and the series may have further members that aren't given here. A pair of members is compared in the methods that have both. The methods disagree on it if two put it in opposite orders, each by more than any stated margin, and it's otherwise too close to tell if one is within that margin. Signs are counted likewise. A percentage is null where the mean size is within the margin. Agreement between methods doesn't show that they're right.", "quantities": [{"quantity": "the energy of Al(solid) + 3 CH4(g) + H2O(g) → Al(CH3CH(CH3)O)* + 3.5 H2(g), in eV", "methods_and_checks": ["Plane-wave PAW DFT. rev-vdW-DF2 made the structures and vibrations, from starts that learned potentials proposed, and r²SCAN+rVV10, optB88-vdW and RPBE are single points on those structures. optB88-vdW is close kin to rev-vdW-DF2, so their agreement shows little, and RPBE has no dispersion, so it binds large fragments too weakly. A star marks what is adsorbed. Each fragment is alone in its cell on a clean face, where a film that grows is crowded and rough. Energies are electronic, with no zero-point energy unless they say so. Against 9 binding energies of H, O and small molecules on Ru, Rh and Ir, derived from measurements, the mean absolute error was 0.33 eV (29% of the mean size) in rev-vdW-DF2, 0.49 (43%) in r²SCAN+rVV10, 0.33 (29%) in optB88-vdW and 0.29 (25%) in RPBE. In rev-vdW-DF2, all of them were too strong. RPBE's error is mostly that of NH₃ and two alkanes, which it binds too weakly or not at all. In rev-vdW-DF2, 7 differences between them of over 0.2 eV (0.61 on average) were 25% off, and 100% had the right sign. So rev-vdW-DF2 missed our pass mark (0.2 eV and 25%, with differences under 50% off and 85% right in sign). Trends between faces are barely tested. No measured case had a halogen, a precursor or a large ligand, or was on Mo or a compound. In all 26 whole reactions that were checked against tabulated enthalpies (of metal halides, carbonyls and RuO₄), all four methods put the way from the gaseous precursor to the film too far uphill, by a mean 1.6 to 1.9 eV a molecule (47% to 57% of the mean size). Their spread doesn't show this error, and how it's shared among the steps is unknown."], "members": [{"member": "Al₃Ti(110)", "rev-vdW-DF2": 0.69, "r²SCAN+rVV10": 0.88, "optB88-vdW": 0.52, "RPBE": 1.68}, {"member": "γ-TiAl(110)", "rev-vdW-DF2": 0.47, "r²SCAN+rVV10": 0.62, "optB88-vdW": 0.29, "RPBE": 1.46}], "agreement": {"margin": 0.05, "all methods but RPBE": {"on_each_member's_sign": {"agree": 2, "disagree": 0}, "on_each_pair's_order": {"agree": 1, "disagree": 0}}, "all methods": {"on_each_member's_sign": {"agree": 2, "disagree": 0}, "on_each_pair's_order": {"agree": 1, "disagree": 0}}, "r²SCAN+rVV10 against rev-vdW-DF2": {"on_each_member's_sign": {"agree": 2, "disagree": 0}, "on_each_pair's_order": {"agree": 1, "disagree": 0}, "mean_difference": 0.17, "mean_absolute_difference_as_percent_of_the_mean_size": 29.3, "mean_absolute_difference_in_changes_between_members_as_percent_of_their_mean_size": 18.2}, "optB88-vdW against rev-vdW-DF2": {"on_each_member's_sign": {"agree": 2, "disagree": 0}, "on_each_pair's_order": {"agree": 1, "disagree": 0}, "mean_difference": -0.175, "mean_absolute_difference_as_percent_of_the_mean_size": 30.2, "mean_absolute_difference_in_changes_between_members_as_percent_of_their_mean_size": 4.5}, "RPBE against rev-vdW-DF2": {"on_each_member's_sign": {"agree": 2, "disagree": 0}, "on_each_pair's_order": {"agree": 1, "disagree": 0}, "mean_difference": 0.99, "mean_absolute_difference_as_percent_of_the_mean_size": 170.7, "mean_absolute_difference_in_changes_between_members_as_percent_of_their_mean_size": 0.0}}}]}